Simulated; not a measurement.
{"formula": "Cs2AgPuI6", "space_group": "C2/m", "property": "refractive index and optical absorption", "method": {"name": "r²SCAN+rVV10 by independent particles, moved to HSE06's gap, without excitons, local fields, phonons or spin–orbit coupling", "program": "dft", "known_error": "We have no test on magnets, and in our tests on 54 other crystals with direct gaps over 1.2 eV, it missed the refractive index measured below the gap by 3% on average."}, "notes": ["Spin–orbit coupling, which is left out, splits a partly filled f shell, and may change the gap and this spectrum markedly.", "The onsets share the error of HSE06's gap. We have no test on such magnets, and in our tests on four magnetic dioxides of actinides HSE06 missed the measured gap by 0.3 eV on average.", "Coordinates of k are in the reciprocal axes of the conventional cell.", "The remaining notes are on the crystal's structure and ground state.", "A partly filled 5f shell has several states in r²SCAN, and a calculation can end in one that is up to 0.1 eV per atom above the lowest, with another gap and another ranking of the magnetic orders. An order of the 5f electrons can distort a crystal far more here than it really does: in our tests it strained a cubic one by 3.5%.", "r²SCAN puts the filled 5f levels of plutonium too high and the empty ones too low, so the real gap may be much wider than r²SCAN's, as it was by 1.5 to 2 eV in our tests of three dioxides.", "With spin–orbit coupling a gap in r²SCAN+rVV10 is usually too narrow, so it needn't be nearer the real one than the gap without.", "r²SCAN+rVV10 can choose the wrong magnetic order, or give one to a crystal that really has none."], "caution": "Some of these results are doubtful; see the notes after them.", "values": {"refractive_index_at_long_wavelengths": 1.95, "electronic_permittivity": 3.8, "refractive_index_at_589_nm": 2.01, "birefringence_at_long_wavelengths": 0.005, "birefringence_at_589_nm": 0.008, "abbe_number": null, "onset_of_direct_absorption_at_1_per_μm_eV": 2.83, "onset_above_band_gap_eV": 0.19, "onset_of_direct_absorption_at_10_per_μm_eV": 4.62, "direct_absorption_at_589_nm_per_μm": 0, "efficiency_of_an_ideal_solar_cell_0.5_μm_thick_by_direct_absorption_percent": 5.6}, "structure": {"cell": {"a": 14.445, "b": 8.383, "c": 7.047, "beta": 91.87}, "sites": [["Cs", "4i", 0.3346, 0, 0.2521], ["Ag", "2a", 0, 0, 0], ["Pu", "2c", 0, 0, 0.5], ["I", "4i", 0.1722, 0, 0.7706], ["I", "8j", 0.0869, 0.2593, 0.254]], "relaxed_in": "r²SCAN+rVV10", "starting_structure": "a calculated one from the Alexandria database"}, "ground_state": {"method": "r²SCAN+rVV10", "program": "dft", "energy_above_hull_meV_per_atom": 0, "magnetic_order": "ferromagnetic", "kind_of_order_is_decided_in_this_method": false}, "notes_on_the_results": {"notes": ["Every transition is moved up by 1.62 eV, which makes the least direct gap 2.65 eV, as in HSE06. That is also its band gap, to within 0.02 eV.", "The transition across r²SCAN+rVV10's least direct gap, at the zone-boundary point k = (0.5, 0.5, −0.5), is forbidden or nearly so: its Kane energy 2|p|²/m is under 0.01 eV. The first transition at that point whose mean Kane energy is 1 eV or more lies 2.30 eV higher.", "The polarisations' onsets lie close together: their spread, from where one reaches 1 per μm to where all do, is 0.06 eV.", "Up to 10 eV, the mean ε₂, smoothed by 0.1 eV, has peaks of 0.44 at 3.3 eV and 6.3 at 8.7 eV.", "The mean index rises by 0.0597 from 656 to 486 nm, for an Abbe number of 16.9, which doesn't count, since the crystal absorbs at or near those wavelengths.", "Sunlight (AM1.5G) offers 4.6 mA/cm² above the band gap of 2.64 eV, of which a film 500 nm thick on a mirror, with no reflection at its front, absorbs 2.6. With only the radiative loss of a perfect absorber with that gap, a film's efficiency would be 5.6%. That is as uncertain as the absorption near the edge.", "The shift exceeds the gap that it corrects, so the strength of the absorption near the edge is uncertain. Where that absorption is strong, the index is uncertain too, even at long wavelengths. In a magnet one shift for all transitions is crude, and those within an ion's own shell, which colour many such crystals, are missing. With Pu, spin–orbit coupling could lower the edge by anything from almost nothing to about 1.2 eV, and no value from this spectrum is corrected for that. If p, d or f levels of Pu and I form a band edge, spin–orbit coupling mixes them, which can brighten a weak or forbidden transition, though not one that parity forbids. r²SCAN+rVV10 misplaces the f levels of Pu, so the transitions from or to them are unreliable.", "The remaining notes are on the crystal's structure and ground state.", "The crystal's relaxation began in space group P-3m1 with 10 atoms in the primitive cell, and didn't keep that symmetry.", "The ground state's moments on plutonium are the spins alone, without the orbital moments that spin–orbit coupling brings. The real moments on plutonium, and their order, may be quite different, or they may vanish.", "The magnetic order is undecided, since the lowest states are too close to rank with confidence."]}, "run_times": {"this_property": ["HSE06 single point with band energies, 2 runs (10 atoms, 18 k-points, bands at 6 k-points, spin-polarised): 9.7 to 12 min each on 16 vCPUs (Intel Xeon).", "PBEsol+U single point, 3 runs (10 atoms, 6 k-points, spin-polarised): 27 s to 2.2 min each on 4 vCPUs (Intel Xeon), summing to 3.4 min.", "PBEsol+U search for the lowest filling of the orbitals (10 atoms, 6 k-points, spin-polarised, light settings): 3.0 min on 4 vCPUs (Intel Xeon).", "r²SCAN+rVV10 single point with independent-particle optics, 2 runs (10 atoms, 90 k-points, spin-polarised): 2.6 min (1 k-point for the optics, 31 empty bands) and 12 min (83 empty bands, k·p interpolation between the k-points) on 16 vCPUs (Intel Xeon).", "Together these used 10 vCPU-hours."]}}